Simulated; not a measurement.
{"formula": "Ba3Cu4P4", "space_group": "P-3m1", "property": "electric field gradients and quadrupole couplings", "method": {"name": "r²SCAN", "program": "dft", "known_error": "In our tests on 74 crystals, 83 quadrupole couplings of various elements lay typically 10% from the measured ones, and within 25% four times in five, though small ones can be far off."}, "notes": ["The gradients are for atoms at rest. Vzz is the tensor's principal value of largest size. A coupling is the size of eQVzz/h, for the isotope's tabulated quadrupole moment Q (Stone, IAEA, INDC(NDS)-0833, 2021). A site's number counts its element's sites in the structure's order."], "values": {"sites": {"Ba1": {"Vzz_1e21_V_per_m2": -12.3, "asymmetry": 0.0, "isotope": "137Ba", "quadrupole_coupling_size_MHz": 70.0, "highest_NQR_line_MHz": 35.0}, "Ba2": {"Vzz_1e21_V_per_m2": -10.4, "asymmetry": 0.0, "isotope": "137Ba", "quadrupole_coupling_size_MHz": 59.4, "highest_NQR_line_MHz": 29.7}, "Cu1": {"Vzz_1e21_V_per_m2": 11.4, "asymmetry": 0.0, "Vzz_axis": "along c", "isotope": "63Cu", "quadrupole_coupling_size_MHz": 60.6, "highest_NQR_line_MHz": 30.3}, "Cu2": {"Vzz_1e21_V_per_m2": 1.43, "asymmetry": 0.0, "Vzz_axis": "along c (towards a neighbouring P)", "isotope": "63Cu", "quadrupole_coupling_size_MHz": 7.58, "highest_NQR_line_MHz": 3.79}, "P1": {"Vzz_1e21_V_per_m2": -3.48, "asymmetry": 0.0}, "P2": {"Vzz_1e21_V_per_m2": -2.65, "asymmetry": 0.0}}}, "structure": {"cell": {"a": 4.085, "c": 16.678}, "sites": [["Ba", "1a", 0, 0, 0], ["Ba", "2c", 0, 0, 0.2869], ["Cu", "2d", "1/3", "2/3", 0.1424], ["Cu", "2d", "1/3", "2/3", 0.5508], ["P", "2d", "1/3", "2/3", 0.4142], ["P", "2d", "1/3", "2/3", 0.8597]], "relaxed_in": "r²SCAN", "starting_structure": "a calculated one from the Open Quantum Materials Database"}, "ground_state": {"method": "r²SCAN", "program": "dft", "energy_above_hull_meV_per_atom": 78, "magnetic_order": "none"}, "notes_on_the_results": {"notes": ["By Löwdin's projections, Cu1's d orbitals hold 9.72 electrons, and dxy + dx²−y² − (dxz + dyz)/2 − dz² is −0.04, with z along the axis of Vzz; Cu2's d orbitals hold 9.64 electrons, and dxy + dx²−y² − (dxz + dyz)/2 − dz² is +0.06, with z along the axis of Vzz. These counts move charge from anions to cations, so they compare only between sites with like neighbours, and to about 0.03 electron. A positive imbalance makes Vzz more positive, but uneven p orbitals, which aren't counted, often outweigh it.", "At Ba1, Ba2, P1 and P2, a coarser mesh of k-points may change the gradient by up to a quarter, or by 0.04 × 10²¹ V/m² where it is small."]}, "run_times": {"this_property": ["r²SCAN single point with electric field gradients (11 atoms, 972 k-points): 25 s on 16 vCPUs (Intel Xeon).", "r²SCAN single point with electric field gradients (11 atoms, 441 k-points): 18 s on 4 vCPUs (AMD EPYC).", "r²SCAN single point (11 atoms, 441 k-points): 62 s on 4 vCPUs (Intel Xeon).", "Together these used 12 vCPU-minutes."]}}